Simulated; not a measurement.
{"formula": "Rb2NpBr4F2", "space_group": "C2/m", "property": "magnetic ground state among collinear orders", "method": {"name": "r²SCAN+rVV10", "program": "dft", "known_error": "On compounds of Ce, Yb and the actinides in our tests, it told rightly whether a magnet has a net moment or is an antiferromagnet in 29 of 41, and gave moments to 30 of 43 that have no magnetic order."}, "notes": ["The moments are spins alone, and a site's is that within a sphere whose radius is about 0.4 of its atom's shortest bond.", "The values with spin–orbit coupling rest on a further run, with no atom moved and the spins started along c. All the others leave it out. A small change in an actinide's spin doesn't show that the coupling matters little.", "A partly filled 5f shell has several states in r²SCAN, and a calculation can end in one that is up to 0.1 eV per atom above the lowest, with another gap and another ranking of the magnetic orders.", "The moments on neptunium are the spins alone, without the orbital moment, which opposes the spin and is usually as large or larger. The real moments on neptunium, and their order, may be quite different, or they may vanish.", "r²SCAN puts the filled 5f levels of neptunium too high and the empty ones too low, so the real gap may be much wider than r²SCAN's, as it was by 1.5 to 2 eV in our tests of three dioxides.", "With spin–orbit coupling a gap in r²SCAN+rVV10 is usually too narrow, so it needn't be nearer the real one than the gap without."], "caution": "Some of these results are doubtful; see the notes after them.", "structure": {"cell": {"a": 11.848, "b": 7.872, "c": 5.85, "beta": 101.69}, "sites": [["Rb", "4i", 0.3309, 0, 0.6747], ["Np", "2a", 0, 0, 0], ["Br", "8j", 0.1056, 0.2591, 0.7905], ["F", "4i", 0.1408, 0, 0.2801]], "relaxed_in": "r²SCAN+rVV10", "starting_structure": "a calculated one from the Alexandria database"}, "values": {"magnetic_order": "antiferromagnetic", "kind_of_order_is_decided_in_this_method": false, "net_moment_μB_per_formula_unit": 0.0, "site_moments_μB": {"Np": [2.51, -2.51]}, "with_spin_orbit": {"sizes_of_spin_moments_μB": {"Np": 2.39}}, "without_it_on_the_same_k_points": {"sizes_of_spin_moments_μB": {"Np": 2.51}}, "list_of_orders_from_another_structure_or_filling": null}, "ground_state": {"method": "r²SCAN+rVV10", "program": "dft", "energy_above_hull_meV_per_atom": 35}, "notes_on_the_results": {"notes": ["The magnetic order is undecided, since the lowest states are too close to rank with confidence. One of them has a net moment of 3.0 μB per formula unit, and the values are for another. Spins are parallel out to 5.85 Å, and opposed in half of the Np–Np pairs at 7.11 Å and in all at 7.87 Å. The spins form alternating (110) layers, 6.5 Å apart.", "This is the lowest state found from seven collinear starts. The comparison of the orders puts this state 0.1 meV per Np below parallel spins.", "Parallel spins gain 178 meV per Np in a state that another run of the search reached, and that their final run lacks. The comparison of the orders is with that run, which has 20% of this state's k-points. Such a coarse mesh can put its energy several meV per magnetic atom off. So the difference isn't counted as a coupling of the spins, and parallel ones may lie lower still. Much of that gain may come from another filling of the f orbitals."]}}